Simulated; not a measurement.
{"formula": "Ba4PuNb3O12", "space_group": "Im-3m", "property": "magnetic ground state among collinear orders", "method": {"name": "r²SCAN+U (U = 1 eV on Pu)", "program": "dft", "known_error": "Our tests don't give its error for the magnetic order of a compound of Np or Pu, and it can choose the wrong order, or give one to a crystal that really has none."}, "notes": ["The moments are spins alone, and a site's is that within a sphere whose radius is about 0.4 of its atom's shortest bond. That holds only a third to three quarters of a 4d or 5d ion's spin.", "A label such as O2 counts that element's sites, in the structure's order.", "The values with spin–orbit coupling rest on a further run, with no atom moved and the spins started along c. All the others leave it out. A small change in an actinide's spin doesn't show that the coupling matters little.", "The moments on plutonium are the spins alone, without the orbital moment, which opposes the spin and is usually as large or larger. The real moments on plutonium, and their order, may be quite different, or they may vanish. With five 5f electrons plutonium's real moment is about 1 μB at most, and with six it is zero, so a larger spin here doesn't mean a larger real moment."], "caution": "Some of these results are doubtful; see the notes after them.", "structure": {"cell": {"a": 8.404}, "sites": [["Ba", "8c", 0.25, 0.25, 0.25], ["Pu", "2a", 0, 0, 0], ["Nb", "6b", 0, 0.5, 0.5], ["O", "12d", 0.25, 0, 0.5], ["O", "12e", 0.2671, 0, 0]], "relaxed_in": "r²SCAN+U (U = 1 eV on Pu)", "starting_structure": "a calculated one from the Alexandria database"}, "values": {"magnetic_order": "antiferromagnetic", "kind_of_order_is_decided_in_this_method": true, "net_moment_μB_per_formula_unit": 0.0, "site_moments_μB": {"Pu": [4.12, -4.12], "Nb": [0.37, -0.37, 0.0], "O2": [0.03, -0.03]}, "with_spin_orbit": {"sizes_of_spin_moments_μB": {"Pu": 3.94, "Nb": {"from": 0.0, "to": 0.37}}}, "without_it_on_the_same_k_points": {"sizes_of_spin_moments_μB": {"Pu": 4.12, "Nb": {"from": 0.0, "to": 0.37}}}, "list_of_orders": [{"order": "parallel spins (0.1 μB on Nb)", "energy_meV_per_magnetic_atom": 0}, {"order": "the ground state's order (spins opposed in none of the Nb–Pu pairs at 4.22 Å and half at 5.93 Å)", "energy_meV_per_magnetic_atom": 26}, {"order": "spins opposed in all of the Nb–Pu pairs at 4.22 Å and none at 5.93 Å (0.2 μB on Nb)", "energy_meV_per_magnetic_atom": 53}, {"order": "spins opposed in none of the Nb–Pu pairs at 4.22 Å and all at 5.93 Å (0.2 μB on Nb)", "energy_meV_per_magnetic_atom": 61}]}, "ground_state": {"method": "r²SCAN+U", "program": "dft", "energy_above_hull_meV_per_atom": 47}, "notes_on_the_results": {"notes": ["By their coarse meshes of k-points, the list's energies can be several meV off.", "Spins are opposed in half of the Pu–Pu pairs at 7.28 Å and in 2/3 at 8.40 Å. The spins form alternating (110) layers, 5.9 Å apart. The pairs that O bridges at over 140° are Nb–O–Pu at 4.20 Å (180°), all parallel.", "This is the lowest state found from 17 collinear starts. The list's distances and energies, per Pu, are from rougher runs with fewer k-points, on the structure relaxed from parallel spins. With the two compared states relaxed and with the full k-points, this state lies 15.8 meV per Pu below parallel spins. The list leaves out further states, from +37 up.", "An order of the f orbitals shifts atoms by up to 0.04 Å, which is averaged out in the structure that is given.", "The electrons with a U may settle in several states, and this is the lowest that a search found in this cell. The orbitals with a U have less symmetry than the starting structure, and the atoms were free to follow. A run that starts from free atoms' orbitals, with high parallel spins, ends instead in another metallic state. That lies 3 meV per atom above the lowest state that a search of the orbitals finds, with both on a starting guess that a learned potential had relaxed and DFT hadn't.", "The crystal comes out as a metal with its U, which suits insulators: a U favours moments, and an order of charges or orbitals that would open a gap can be missed."]}}